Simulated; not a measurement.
{"formula": "BaZr0.476Sn0.524O3", "space_group": "Pm-3m", "property": "random alloy", "of": {"alloy": "BaZr1-xSnxO3", "x": 0.524}, "method": {"name": "r²SCAN on a special quasirandom cell of 105 atoms, at 0 K and without the entropy of mixing; the gap is HSE06's without spin–orbit coupling, self-consistent on one k-point, plus what a dense mesh adds in the end members, and with degenerate band edges averaged", "program": "The DFT code, and icet 4.0 for the arrangement", "known_error": "In our tests on seven alloys with a gap and no moments, whose interaction parameters were between 0 and 0.25 eV, those lay 0.03 eV from measured or fitted values on average, usually above."}, "notes": ["The distances are means over each shared site's 6 nearest atoms.", "Our list of phases has no other structure of this formula, so none was compared."], "structure": {"cell": {"a": 4.166}, "sites": [["Ba", "1a", 0, 0, 0], [{"Zr": 0.476, "Sn": 0.524}, "1b", 0.5, 0.5, 0.5], ["O", "3c", 0, 0.5, 0.5]], "relaxed_in": "r²SCAN", "starting_structure": "one between the relaxed BaZrO3 and BaSnO3, both begun in the structure of BaZrO3, which is a measured one from the Crystallography Open Database"}, "values": {"band_gap_eV": null, "end_members_gaps_in_this_structure_eV": {"BaZrO3": 4.69, "BaSnO3": 2.51}, "mixing_energy_meV_per_atom": -15.3, "interaction_parameter_eV_per_shared_site": -0.306, "formation_energy_eV_per_atom": -3.018, "density_g_per_cm3": 6.68, "volume_Å3_per_atom": 14.46, "volume_above_vegards_law_percent": 0.0, "mean_nearest_neighbour_distances_Å": {"Zr–O": 2.09, "Sn–O": 2.07}}, "ground_state": {"method": "r²SCAN", "program": "dft", "energy_above_hull_meV_per_atom": 9}, "notes_on_the_results": {"notes": ["Its gap in HSE06 has no value. Taken as they stand, this cell's levels give 4.67 eV, but that is 1.1 eV above the line between the end members' gaps, and so small a cell probably lacks the clusters that would narrow it.", "Among measured and predicted phases the hull is of Ba2ZrSnO6 (Fm-3m) and Ba3ZrSn2O9 (P-3m1), and lies 24 meV per atom below the end members in this structure, from which the mixing energy is taken.", "The structure is the supercell's average, in BaZrO3's symmetry, and the atoms lie up to 0.04 Å from its sites. A learned potential took the relaxation's first steps, and DFT finished it.", "The formation energy is relative to bcc Ba, grey Sn, ω-Zr (lower in r²SCAN than its usual form) and O₂ molecules."]}, "run_times": {"this_property": ["r²SCAN single point, 6 runs (5 atoms): from 3 s (500 k-points) to 8 s (168 k-points) on 4 vCPUs (AMD EPYC), summing to 33 s.", "r²SCAN relaxation, 2 runs (5 atoms, 128 k-points, 4 steps): 3 to 6 s each on 4 vCPUs (AMD EPYC).", "r²SCAN relaxation (105 atoms, 2×2×2 k-mesh, 5 steps): 77 s on 16 vCPUs (AMD EPYC).", "r²SCAN single point with band energies, 6 runs (5 atoms): from 2 s (128 k-points, bands at 4 k-points) to 9 s (128 k-points, bands at 49 k-points) on 4 vCPUs, summing to 30 s.", "r²SCAN single point with band energies (105 atoms, 1 k-point, bands at 2 k-points): 21 s on 16 vCPUs (AMD EPYC).", "The learned potential PET-MAD, first guess at the structure, which DFT may not use (5 atoms): 15 s on 4 vCPUs (AMD EPYC).", "The learned potential PET-MAD, relaxations of the shaken end members, with the choice of their supercell (105 atoms): 60 s on 4 vCPUs (Intel Xeon).", "HSE06 single point with band energies, 4 runs (5 atoms, bands at 2 k-points): from 7 s (5×5×5 k-mesh) to 12 s (21 k-points) on 16 vCPUs (AMD EPYC), summing to 37 s.", "icet and the learned potential PET-MAD, search for a special quasirandom structure, and its relaxation to start DFT from (105 atoms): 33 s on 4 vCPUs (Intel Xeon).", "r²SCAN+SOC single point with band energies, 2 runs (5 atoms, 21 k-points, bands at 2 k-points): 6 to 8 s each on 4 vCPUs (AMD EPYC).", "r²SCAN+SOC single point with band energies (105 atoms, 1 k-point, bands at 2 k-points): 1.7 min on 16 vCPUs (AMD EPYC).", "HSE06 single point with unfolded bands (105 atoms, 1 k-point, bands at 2 k-points): 21 min on 16 vCPUs (AMD EPYC).", "Together these used 6.9 vCPU-hours.", "Its runs, timed or not, include those on its pure end members."]}}